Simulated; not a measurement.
{"formula": "NiRhCm2O6", "space_group": "P2_1/c", "property": "electric field gradients and quadrupole couplings", "method": {"name": "r²SCAN+U (U = 2.4 eV on Ni)", "program": "our DFT code", "known_error": "In our tests on 74 crystals, none a known magnet or with a U, 83 quadrupole couplings lay typically 10% from the measured ones, but small ones can be far off, and in four salts with nearly degenerate d orbitals Fe's Mössbauer splittings were mostly 1.6 to 3 times too large."}, "notes": ["The gradients are for atoms at rest. Vzz is the tensor's principal value of largest size. A coupling is the size of eQVzz/h, for the isotope's tabulated quadrupole moment Q (Stone, IAEA, INDC(NDS)-0833, 2021). A site's number counts its element's sites in the structure's order.", "Spin–orbit coupling is left out, which can move the gradients at and beside Cm. In our tests it moved some heavy elements' by next to nothing, and Bi's in Bi₂Se₃ by over half.", "The gradient at Ni is less sure than the known error says. In our repeats of gradients over 0.3 × 10²¹ V/m² that passed our other checks, our DFT code's and VASP's sizes differed by over a quarter at 17 of 48 sites of Ni and 12 of 44 of Ir, against 4% of all others.", "The gradients are those of the magnetic state, whose order, uneven filling of the orbitals or slight distortion can give a site a gradient or an asymmetry that the structure's symmetry forbids. Where it makes a site's atoms differ, the largest is given. An NQR line leaves out the hyperfine field of that order, which would split it.", "The remaining notes are on the crystal's structure and ground state.", "Nearly all the compounds of Cm from which the hull is built are copies of like elements' compounds, so a missing competing phase is likelier than usual.", "The magnetic orders were compared without spin–orbit coupling, which is strong on Rh, and can change which is lowest.", "r²SCAN+U can choose the wrong magnetic order, or give one to a crystal that really has none."], "caution": "Some of these results are doubtful; see the notes after them.", "values": {"sites": {"Ni": {"Vzz_1e21_V_per_m2": -1.65, "asymmetry": 0.42, "isotope": "61Ni", "quadrupole_coupling_size_MHz": 6.48, "highest_NQR_line_MHz": 3.33}, "Rh": {"Vzz_1e21_V_per_m2": -5.56, "asymmetry": 0.73}, "Cm": {"Vzz_1e21_V_per_m2": null}, "O1": {"Vzz_1e21_V_per_m2": 8.58, "asymmetry": 0.2, "Vzz_axis": "towards a neighbouring Rh", "isotope": "17O", "quadrupole_coupling_size_MHz": 5.31, "highest_NQR_line_MHz": 1.58}, "O2": {"Vzz_1e21_V_per_m2": 8.49, "asymmetry": 0.14, "Vzz_axis": "towards a neighbouring Rh", "isotope": "17O", "quadrupole_coupling_size_MHz": 5.26, "highest_NQR_line_MHz": 1.57}, "O3": {"Vzz_1e21_V_per_m2": 7.94, "asymmetry": 0.16, "Vzz_axis": "towards a neighbouring Rh", "isotope": "17O", "quadrupole_coupling_size_MHz": 4.92, "highest_NQR_line_MHz": 1.47}}}, "structure": {"cell": {"a": 5.383, "b": 5.718, "c": 9.372, "beta": 124.95}, "sites": [["Ni", "2a", 0, 0, 0], ["Rh", "2d", 0.5, 0, 0.5], ["Cm", "4e", 0.2294, 0.0709, 0.7492], ["O", "4e", 0.1407, 0.1947, 0.4478], ["O", "4e", 0.2599, 0.7016, 0.4463], ["O", "4e", 0.3585, 0.0318, 0.252]], "relaxed_in": "r²SCAN+U (U = 2.4 eV on Ni)", "starting_structure": "a guess, made by putting other elements into another crystal's structure, with its cell estimated from like compounds, by learned potentials and a fit to DFT's volumes"}, "ground_state": {"method": "r²SCAN+U", "program": "our DFT code", "energy_above_hull_meV_per_atom": 0, "magnetic_order": "ferrimagnetic", "kind_of_order_is_decided_in_this_method": false}, "notes_on_the_results": {"notes": ["In 10²¹ V/m², Vzz comes out as −26.1 (asymmetry 0.17) at Cm. That isn't given as a value, since the f shell may be partly filled, and this calculation can't be relied on for which of its orbitals are filled.", "By Löwdin's projections, O1's p orbital along the axis of Vzz holds 1.54 electrons, and the two across it 1.71 each on average; O2's p orbital along the axis of Vzz holds 1.54 electrons, and the two across it 1.71 each on average; O3's p orbital along the axis of Vzz holds 1.55 electrons, and the two across it 1.70 each on average. These counts move charge from anions to cations, so they compare only between sites with like neighbours, and to about 0.03 electron. In our tests an imbalance of under 0.2 electron followed the gradient poorly.", "At Ni and Rh, a coarser mesh of k-points may change the gradient by up to a quarter, or by 0.04 × 10²¹ V/m² where it is small.", "The remaining notes are on the crystal's structure and ground state.", "The magnetic order is undecided, since the lowest states are too close to rank with confidence.", "The electrons with a U may settle in several states, and this is the lowest that a search found in this cell.", "The crystal comes out as a metal with its U, which suits insulators: a U favours moments, and an order of charges or orbitals that would open a gap can be missed."]}, "run_times": {"this_property": ["Our DFT code, r²SCAN+U single point with electric field gradients, 2 runs (20 atoms, spin-polarised): 1.9 min (378 k-points) and 7.1 min (768 k-points) on 16 vCPUs (Intel Xeon).", "Our DFT code, r²SCAN+U single point (20 atoms, 400 k-points, spin-polarised): 3.4 min on 16 vCPUs (Intel Xeon).", "Together these used 3.3 vCPU-hours."]}}